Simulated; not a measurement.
{"formula": "BaFeN3", "space_group": "C2/m", "property": "relaxed structure and formation energy", "method": {"name": "r²SCAN", "program": "dft", "known_error": "On magnetic metals in our tests, it missed measured formation enthalpies by 0.08 eV per atom and volumes by 2% on average. Its competing phases and elements may have used any of our builds. Put on one zero, their energies agreed within 0.13 meV per atom in nine of ten, but about one magnetic run in fifty ended in another state."}, "notes": ["A learned potential took the relaxation's first steps, and DFT finished it. No distortion of lower symmetry was looked for, except any that an order of spins or orbitals brings, so the crystal may be unstable against one.", "The hull is built from a list of measured and predicted phases of these elements, in the same method. Most of those were relaxed by a learned potential and then loosely by DFT, which in a few left the potential's cell as it was.", "In our tests the cohesive energies of 22 transition metals missed by 0.4 eV per atom on average, and a compound carries its elements' errors in proportion.", "The states at the Fermi level are averaged over about 0.1 eV.", "A label such as N1 counts that element's sites, in the structure's order.", "The formation energy is relative to bcc Ba, ferromagnetic bcc Fe and N₂ molecules.", "r²SCAN can give a metal moments that are too large, or that the real one lacks, and can choose the wrong order."], "caution": "Some of these results are doubtful; see the notes after them.", "structure": {"cell": {"a": 11.74, "b": 4.223, "c": 7.668, "beta": 98.28}, "sites": [["Ba", "4i", 0.1841, 0, 0.2777], ["Fe", "4i", 0.4688, 0, 0.3528], ["N", "4i", 0.363, 0, 0.9847], ["N", "4i", 0.3835, 0, 0.5304], ["N", "4i", 0.411, 0, 0.1296]], "relaxed_in": "r²SCAN", "before_relaxation": {"source": "a calculated one from the Alexandria database", "space_group": "C2/m", "cell": {"a": 11.429, "b": 4.5, "c": 7.615, "beta": 98.92}, "sites": [["Ba", "4i", 0.1717, 0, 0.2748], ["Fe", "4i", 0.4681, 0, 0.3544], ["N", "4i", 0.3587, 0, 0.9817], ["N", "4i", 0.3834, 0, 0.5291], ["N", "4i", 0.408, 0, 0.1304]]}}, "values": {"formation_energy_eV_per_atom": -0.394, "energy_above_hull_meV_per_atom": 146, "cohesive_energy_eV_per_atom": 4.61, "band_gap_eV": 0.0, "states_at_fermi_level_per_eV_per_atom": 0.19, "unenhanced_sommerfeld_coefficient_mJ_per_K2_per_mol_of_atoms": 0.46, "density_g_per_cm3": 4.15, "volume_Å3_per_atom": 18.81, "magnetic_order": "antiferromagnetic", "kind_of_order_is_decided_in_this_method": true, "net_moment_μB_per_formula_unit": 0.0, "dimensions_of_bonding": 3, "is_polar": false, "nearest_neighbours_Å": {"N–N": 1.17, "Fe–N": 1.75, "Ba–N": 2.75}, "neighbours": {"Ba": "6 N at 2.75 to 3.04 Å [1 more N at 3.29 Å]", "Fe": "3 N (1 at 1.75, 1 at 1.80 and 1 at 1.83 Å) and 1 Fe at 2.27 Å [FeN₃ trigonal plane]", "N1": "1 N at 1.17 Å and 2 Ba at 2.91 Å", "N2": "2 Fe at 1.80 and 1.83 Å (77° apart) and 3 Ba (2 at 2.75 and 1 at 2.82 Å)", "N3": "1 N at 1.17 Å, 1 Fe at 1.75 Å (N–N–Fe 174°) and 1 Ba at 3.04 Å"}, "shortest_distances_of_other_pairs_Å": {"Ba–Fe": 3.31}, "lowest_mixture_of_other_formulas": [{"formula": "BaN2", "space_group": "C2/c", "share_of_atoms": 0.6, "formation_energy_eV_per_atom": -0.68, "structure_is_from": "the Materials Project"}, {"formula": "FeN", "space_group": "F-43m", "share_of_atoms": 0.4, "formation_energy_eV_per_atom": -0.15, "structure_is_from": "the Materials Project"}], "energy_above_that_mixture_meV_per_atom": 74}, "notes_on_the_results": {"notes": ["Through its 6 N, Ba shares edges with 4 Ba and 1 Fe, and corners with 5 Fe. Through its 3 N, Fe shares edges with 1 Ba and 1 Fe, and corners with 5 Ba.", "The crystal lies 146 meV per atom above another structure of this formula, one from Alexandria in space group Cmcm. That structure has a formation energy of −0.540 eV per atom and 15.2 Å³ per atom, and is listed with 10 atoms in its primitive cell. On its own mesh of k-points, that structure's gap is 0.4 eV in r²SCAN (a full calculation may find another magnetic order, and a gap that differs by about 1 eV).", "Its electrons could fill whole bands, but these overlap the next by at least 0.84 eV.", "Without a U, r²SCAN may turn an insulating nitride with moments into a metal: in our tests HSE06 opened a gap of over 0.3 eV in 12 of 40 such metals."]}, "run_times": {"relaxation_and_ground_state": ["The learned potential PET-OMat, first guess at the structure, which DFT may not use (10 atoms): 10 s on 4 vCPUs (AMD EPYC).", "r²SCAN single point, 3 runs (10 atoms): from 12 s (60 k-points, spin-polarised) to 14 s (288 k-points, light settings) on 4 vCPUs (AMD EPYC), summing to 39 s.", "r²SCAN single point, 32 runs (spin-polarised): from 7 s (20 atoms, 120 k-points, light settings) to 36 s (20 atoms, 144 k-points, light settings) on 16 vCPUs, summing to 8.7 min.", "r²SCAN relaxation, 11 runs (spin-polarised): from 9 s (10 atoms, 200 k-points, 2 steps) to 43 s (20 atoms, 120 k-points, 8 steps) on 16 vCPUs (AMD EPYC), summing to 4.8 min.", "r²SCAN single point with band energies (20 atoms, 288 k-points, bands at 201 k-points, spin-polarised): 81 s on 16 vCPUs (AMD EPYC).", "Together these used 4.0 vCPU-hours."]}}